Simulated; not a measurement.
{"formula": "La2AsTe", "space_group": "R-3m", "property": "Bader charges", "method": {"name": "r²SCAN+rVV10, with Bader's analysis of the density", "program": "our DFT code", "known_error": "In our tests on over 100 crystals, our DFT code's and VASP's mean charges of an element differed by 0.01 e in the median, and by about 0.3 e at most, in perchlorates, where our DFT code's match a calculation with all the electrons."}, "notes": ["A Bader charge is not an oxidation state: in a salt it's usually smaller, and in an alloy it also counts how the atoms share the space.", "Our own script averages the atoms' charges, and gives any maximum of the density on a bond between two like atoms of a non-metal or metalloid to those atoms.", "Electrons between the atoms, as in an electride, count as an atom's unless the density has a maximum there.", "The values leave out spin–orbit coupling."], "values": {"mean_charges_e": {"La": 1.59, "As": -1.81, "Te": -1.36}, "mean_basin_volumes_Å3": {"La": 23.9, "As": 35.8, "Te": 42.5}}, "structure": {"cell": {"a": 4.428, "c": 22.267}, "sites": [["La", "6c", 0, 0, 0.2588], ["As", "3a", 0, 0, 0], ["Te", "3b", 0, 0, 0.5]], "relaxed_in": "r²SCAN+rVV10", "starting_structure": "a calculated one from the Alexandria database"}, "ground_state": {"method": "r²SCAN+rVV10", "program": "our DFT code", "energy_above_hull_meV_per_atom": 0, "magnetic_order": "none"}, "run_times": {"this_property": ["Our DFT code, r²SCAN+rVV10 single point with Bader charges (4 atoms, 1,728 k-points): 22 s on 4 vCPUs (AMD EPYC)."]}}